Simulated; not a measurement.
{"formula": "Mg4CuGa", "space_group": "C2/c", "property": "relaxed structure and formation energy", "method": {"name": "r²SCAN", "program": "dft", "known_error": "On alloys and other crystals with few anions or none in our tests, it missed measured formation enthalpies by 0.05 eV per atom and volumes by 1.5% on average. Its competing phases and elements may have used any of our builds. Put on one zero, their energies agreed within 0.13 meV per atom in nine of ten, but about one magnetic run in fifty ended in another state."}, "notes": ["A learned potential took the relaxation's first steps, and DFT finished it. No distortion of lower symmetry was looked for, except any that an order of spins or orbitals brings, so the crystal may be unstable against one.", "The hull is built from a list of measured and predicted phases of these elements, in the same method. Most of those were relaxed by a learned potential and then loosely by DFT, which in a few left the potential's cell as it was.", "In our tests the cohesive energies of 22 transition metals missed by 0.4 eV per atom on average, and a compound carries its elements' errors in proportion.", "The states at the Fermi level are averaged over about 0.1 eV.", "A label such as Mg1 counts that element's sites, in the structure's order.", "The formation energy is relative to hcp Mg, fcc Cu and α-Ga."], "structure": {"cell": {"a": 7.933, "b": 12.23, "c": 5.121, "beta": 111.37}, "sites": [["Mg", "8f", 0.1147, 0.1782, 0.0662], ["Mg", "8f", 0.2034, 0.4223, 0.3379], ["Cu", "4e", 0, 0.0027, 0.25], ["Ga", "4e", 0, 0.6274, 0.25]], "relaxed_in": "r²SCAN", "before_relaxation": {"source": "a calculated one from the Alexandria database", "space_group": "C2/c", "cell": {"a": 7.957, "b": 12.293, "c": 5.177, "beta": 110.5}, "sites": [["Mg", "8f", 0.1133, 0.1787, 0.0638], ["Mg", "8f", 0.2047, 0.4198, 0.3456], ["Cu", "4e", 0, 0.0022, 0.25], ["Ga", "4e", 0, 0.6255, 0.25]]}}, "values": {"formation_energy_eV_per_atom": -0.091, "energy_above_hull_meV_per_atom": 46, "cohesive_energy_eV_per_atom": 2.35, "band_gap_eV": 0.0, "states_at_fermi_level_per_eV_per_atom": 0.35, "unenhanced_sommerfeld_coefficient_mJ_per_K2_per_mol_of_atoms": 0.83, "density_g_per_cm3": 3.31, "volume_Å3_per_atom": 19.28, "magnetic_order": "none", "dimensions_of_bonding": 3, "is_polar": false, "nearest_neighbours_Å": {"Cu–Cu": 2.56, "Mg–Cu": 2.64, "Mg–Ga": 2.83}, "neighbours": {"Mg1": "2 Cu at 2.64 and 2.70 Å, 2 Ga at 2.83 and 2.92 Å and 7 Mg at 3.04 to 3.28 Å", "Mg2": "2 Cu at 2.69 and 2.73 Å, 3 Ga (1 at 2.92, 1 at 2.93 and 1 at 3.15 Å) and 7 Mg at 3.02 to 3.28 Å", "Cu": "2 Cu at 2.56 Å and 8 Mg at 2.64 to 2.73 Å", "Ga": "10 Mg at 2.83 to 3.15 Å"}, "lowest_mixture_of_other_formulas": [{"formula": "Mg3Cu2Ga", "space_group": "Fd-3m", "share_of_atoms": 0.5, "formation_energy_eV_per_atom": -0.192, "structure_is_by_analogy": true}, {"formula": "Mg5Ga2", "space_group": "Ibam", "share_of_atoms": 0.292, "formation_energy_eV_per_atom": -0.142, "structure_is_from": "the Materials Project"}, {"formula": "Mg", "share_of_atoms": 0.208}], "energy_above_that_mixture_meV_per_atom": 46}, "notes_on_the_results": {"notes": ["Another structure of this formula, one from Alexandria in space group I422, lies 22 meV per atom below the crystal. That structure has a formation energy of −0.113 eV per atom and 18.8 Å³ per atom, and is listed with 6 atoms in its primitive cell. On its own mesh of k-points, that structure's gap is zero in r²SCAN.", "No moments survive from a start with parallel spins."]}, "run_times": {"relaxation_and_ground_state": ["The learned potential PET-MAD, first guess at the structure, which DFT may not use (12 atoms): 14 s on 4 vCPUs (Intel Xeon).", "r²SCAN single point, 2 runs (12 atoms): 19 s (175 k-points, light settings) and 20 s (45 k-points, spin-polarised) on 4 vCPUs (Intel Xeon).", "r²SCAN single point, 2 runs (12 atoms): 7 s (175 k-points, spin-polarised, light settings) and 10 s (384 k-points) on 16 vCPUs.", "r²SCAN relaxation, 2 runs (12 atoms): 30 s (200 k-points, 6 steps) and 38 s (384 k-points, 5 steps) on 16 vCPUs (Intel Xeon).", "r²SCAN single point with band energies (12 atoms, 200 k-points, bands at 331 k-points): 17 s on 16 vCPUs (Intel Xeon).", "Together these used 31 vCPU-minutes."]}}